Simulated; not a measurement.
{"formula": "WMo3", "space_group": "P4/mmm", "property": "optical response and colour of a metal", "method": {"name": "r²SCAN", "program": "dft", "known_error": "In our tests on 21 metals, its reflectance near 633 nm missed the measured one by 4 percentage points in the median, but by 19 to 28 in copper, TiN and AuAl₂, and in an earlier test by 38 in VN."}, "notes": ["The spectrum is that of independent particles, without local fields or spin–orbit coupling. The free electrons' damping isn't calculated, but taken as 0.1 eV. The transitions between bands are smeared by 0.1 eV, and their lifetimes, which would smooth peaks and dips, are left out.", "A reflectance is a flat surface's at normal incidence, and the colour is that of its mirror reflection in daylight. They and ε are means over polarisations. The film is free-standing and has that mean ε, and the sunlight is AM1.5G. The sphere is far smaller than the wavelength, and a value for a range is a mean over photon energy.", "The lowest plasmon is taken as the first energy at which ε₁ rises through zero with an ε₂ under 2, or under 5 if that zero is sharp. The strongest peak of energy loss can lie far higher. Over 8 eV ε₁ often grazes zero, so the plasmon can be many eV wide, and another zero could have counted. Its energy hasn't been tested against measurement."], "values": {"unscreened_plasma_energy_of_free_electrons_eV": 7.42, "least_unscreened_plasma_energy_over_polarisations_eV": 7.32, "polarisation_of_plasmon_and_onset": "none, as they are those of the mean ε", "lowest_plasmon_eV": 10.9, "interband_onset_eV": null, "reflectance_percent": {"450 nm": 59, "550 nm": 58, "633 nm": 58, "650 nm": 58}, "permittivity_at_633_nm": {"ε1": 3.7, "ε2": 29}, "interband_ε2": {"0.5 eV": 41, "0.75 eV": 26, "1 eV": 23, "1.25 eV": 19, "1.5 eV": 22, "2 eV": 28, "3 eV": 25, "5 eV": 25}, "colour_CIELAB": {"L*": 81, "a*": 1, "b*": -1, "C*": 1}, "sunlight_absorbed_by_an_opaque_piece_percent": 35, "daylight_through_a_10_nm_film_percent": 15, "width_of_hyperbolic_range_eV": 0.0, "absorption_of_a_small_sphere_in_water_um2_per_um3": {"400 to 700 nm": 9.1, "700 to 1350 nm": 4.8}, "mean_interband_ε2_from_800_to_2500_nm": 24}, "structure": {"cell": {"a": 3.155, "c": 6.31}, "sites": [["W", "1a", 0, 0, 0], ["Mo", "1b", 0, 0, 0.5], ["Mo", "2h", 0.5, 0.5, 0.2506]], "relaxed_in": "r²SCAN", "starting_structure": "a calculated one from the Alexandria database"}, "ground_state": {"method": "r²SCAN", "program": "dft", "energy_above_hull_meV_per_atom": 3, "magnetic_order": "none"}, "notes_on_the_results": {"notes": ["The free electrons' plasma energy is 7.42 eV (7.5 across c and 7.3 along c). The mean ε₁ first rises through zero at 1.53 eV, but with an ε₂ of 24 that is too damped to count as a plasmon. The lowest zero that is sharp, or has little loss, is the plasmon at 10.90 eV.", "Up to 8 eV, the mean ε₂ of the transitions between bands has local peaks of 30 at 2.6 eV and 28 at 4.7 eV. It is already over 1 at 0.3 eV, the lowest energy that is looked at, so no onset is given. A clear window, in which it stays under 1 just above the plasmon, is looked for only where the plasmon lies under 5 eV.", "The absorption of a small sphere of it in water has no strong, clear peak between 0.5 and 5 eV, but rises to 20 μm² per μm³ by 5 eV. The sphere's plasmon needs ε₁ near −3.5 and a small ε₂."]}, "run_times": {"this_property": ["r²SCAN single point with independent-particle optics (4 atoms, 968 k-points, 40 empty bands): 5.8 min on 4 vCPUs (AMD EPYC)."]}}